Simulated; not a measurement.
{"formula": "Y2MoAl3", "space_group": "R-3m", "property": "magnetic ground state among collinear orders", "method": {"name": "r²SCAN", "program": "dft", "known_error": "On metals with no moment on V to Ni or in an f shell in our tests, it told rightly whether a magnet has a net moment or is an antiferromagnet in 4 of 7, gave moments to 7 of 18 that have no magnetic order, and made weak magnets' moments several times too large. Its competing phases and elements may have used any of our builds. Put on one zero, their energies agreed within 0.13 meV per atom in nine of ten, but about one magnetic run in fifty ended in another state."}, "notes": ["The moments are spins alone, and a site's is that within a sphere whose radius is about 0.4 of its atom's shortest bond.", "r²SCAN can give a metal moments that are too large, or that the real one lacks, and can choose the wrong order."], "caution": "Some of these results are doubtful; see the notes after them.", "structure": {"cell": {"a": 5.586, "c": 13.406}, "sites": [["Y", "6c", 0, 0, 0.3715], ["Mo", "3a", 0, 0, 0], ["Al", "9d", 0.5, 0, 0.5]], "relaxed_in": "r²SCAN", "starting_structure": "a calculated one from the Alexandria database"}, "values": {"magnetic_order": "antiferromagnetic", "kind_of_order_is_decided_in_this_method": true, "net_moment_μB_per_formula_unit": 0.0, "site_moments_μB": {"Y": [0.07, -0.07], "Mo": [0.67, -0.67]}, "list_of_orders": [{"order": "the ground state's order (spins opposed in all of the Mo–Mo pairs at 5.51 Å)", "energy_meV_per_magnetic_atom": -7.6}, {"order": "parallel spins (0.2 μB on Mo)", "energy_meV_per_magnetic_atom": 0}, {"order": "no moments", "energy_meV_per_magnetic_atom": 12.4}]}, "ground_state": {"method": "r²SCAN", "program": "dft", "energy_above_hull_meV_per_atom": 40}, "notes_on_the_results": {"notes": ["By their coarse meshes of k-points, the list's energies can be several meV off.", "Spins are opposed in all of the Mo–Mo pairs at 5.51 Å and in none at 5.59 Å. The spins form alternating (001) layers, 4.5 Å apart.", "This is the lowest state found from five collinear starts. The list's distances and energies, per Mo, are from rougher runs with fewer k-points, on the structure relaxed from parallel spins. With the full k-points, and relaxed only where that promised a gain, this state lies 8.3 meV per Mo below parallel spins. Relaxing this order promised next to no gain, so its structure is the one to which the parallel start relaxed."]}}